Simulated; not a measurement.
{"formula": "HfMn6Sn6", "space_group": "P6/mmm", "property": "Mössbauer parameters", "of": {"nucleus": "119Sn"}, "method": {"name": "r²SCAN", "program": "dft", "known_error": "In our tests its isomer shifts missed 27 measured ones by 0.12 mm/s on average, and its splittings were typically a quarter off, and too large for tin(II)."}, "notes": ["The parameters are for atoms at rest. Velocities are for the γ ray of 23.87 keV. The splitting has the sign of eQVzz, for the excited level's tabulated quadrupole moment Q of −132 mb (Stone, IAEA, INDC(NDS)-0833, 2021). A site's number counts its element's sites in the structure's order.", "The hyperfine field rests on the calculated magnetic order, leaves out its orbital and dipolar parts, and isn't given as a value. At Sb in Pd₂MnSb it was 15% too large (Phys. Rev. C 13, OSTI 7362589).", "The isomer shift is against CaSnO₃ or SnO₂, from the density at the nucleus by a straight line that is fitted to the measured shifts of 27 sites. How well it ranks similar crystals hasn't been tested.", "Spin–orbit coupling is left out, which can move the gradients at and beside Hf and Sn. In our tests it moved some heavy elements' by next to nothing, and Bi's in Bi₂Se₃ by over half.", "The gradients are those of the magnetic state, whose order, uneven filling of the orbitals or slight distortion can give a site a gradient or an asymmetry that the structure's symmetry forbids.", "The remaining notes are on the crystal's structure and ground state.", "r²SCAN can give a metal moments that are too large, or that the real one lacks, and can choose the wrong order.", "r²SCAN's large moments on Mn made several metals' volumes over 5% too large in our tests."], "values": {"sites": {"Sn1": {"isomer_shift_mm_per_s": 1.62, "quadrupole_splitting_mm_per_s": 0.91, "Vzz_1e21_V_per_m2": -10.9, "asymmetry": 0, "Vzz_axis": "along c", "contact_hyperfine_field_T": null}, "Sn2": {"isomer_shift_mm_per_s": 1.98, "quadrupole_splitting_mm_per_s": 1.5, "Vzz_1e21_V_per_m2": -18.1, "asymmetry": 0, "Vzz_axis": "along c", "contact_hyperfine_field_T": null}, "Sn3": {"isomer_shift_mm_per_s": 1.88, "quadrupole_splitting_mm_per_s": -0.13, "Vzz_1e21_V_per_m2": 1.54, "asymmetry": 0, "Vzz_axis": "along c (along its bonds to Hf and Sn)", "contact_hyperfine_field_T": null}}, "mean_isomer_shift_mm_per_s": 1.83}, "structure": {"cell": {"a": 5.544, "c": 9.123}, "sites": [["Hf", "1a", 0, 0, 0], ["Mn", "6i", 0.5, 0, 0.2449], ["Sn", "2c", "1/3", "2/3", 0], ["Sn", "2d", "1/3", "2/3", 0.5], ["Sn", "2e", 0, 0, 0.3279]], "relaxed_in": "r²SCAN", "starting_structure": "a calculated one from the Materials Project"}, "ground_state": {"method": "r²SCAN", "program": "dft", "energy_above_hull_meV_per_atom": 13, "magnetic_order": "antiferromagnetic"}, "notes_on_the_results": {"notes": ["At Sn1 the calculation gives a contact hyperfine field of zero.", "At Sn2 the calculation gives a contact hyperfine field of size 26.5 T.", "At Sn3, a coarser mesh of k-points changes the quadrupole splitting by 0.02 mm/s.", "At Sn3 the calculation gives a contact hyperfine field of size 24.6 T.", "By Löwdin's projections, Sn1's valence shell holds 1.41 s and 3.23 p electrons, of which the p orbital along the axis of Vzz holds 1.18 electrons, and the two across it 1.03 each on average; Sn2's valence shell holds 1.53 s and 2.91 p electrons, of which the p orbital along the axis of Vzz holds 1.17 electrons, and the two across it 0.87 each on average; Sn3's valence shell holds 1.52 s and 3.08 p electrons, of which the p orbital along the axis of Vzz holds 0.99 electrons, and the two across it 1.05 each on average. These counts move charge from anions to cations, so they compare only between sites with like neighbours, and to about 0.03 electron. In our tests such counts followed large changes of a gradient, but not always those of about 10%. In a few test crystals an s electron was worth about +3.6 mm/s of shift, and a p electron −0.4."]}, "run_times": {"this_property": ["r²SCAN single point with electric field gradients, 2 runs (26 atoms, spin-polarised): 66 s (192 k-points) and 95 s (300 k-points) on 16 vCPUs (AMD EPYC).", "r²SCAN single point (26 atoms, 243 k-points, spin-polarised): 1.7 min on 16 vCPUs (AMD EPYC).", "Together these used 70 vCPU-minutes."]}}